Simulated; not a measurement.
{"formula": "Ga7Al2", "space_group": "P-31m", "property": "plasma frequency and Fermi velocity", "method": {"name": "r²SCAN", "program": "The DFT code and BoltzTraP2 26.3.1", "known_error": "In our tests on 28 metals, its plasma frequencies missed the measured ones by 13% in the median and were mostly too high, most of all in the magnets Fe and FeSn, at 1.7 and 2.6 times the measured."}, "notes": ["BoltzTraP2 interpolated the bands from 7456 irreducible k-points. The sums over the Fermi surface are at 300 K, without spin–orbit coupling. The plasma frequency is Drude's, unscreened. All electrons are taken to have one mean free path λ, which isn't calculated. Correlations that make electrons heavier are left out."], "structure": {"cell": {"a": 5.02, "c": 7.12}, "sites": [["Ga", "1a", 0, 0, 0], ["Ga", "6k", 0.3367, 0, 0.3311], ["Al", "2c", "1/3", "2/3", 0]], "relaxed_in": "r²SCAN", "starting_structure": "a calculated one from the Alexandria database"}, "values": {"plasma_frequency_eV": 10.82, "rms_fermi_velocity_1e5_m_per_s": 14.4, "resistivity_times_mean_free_path_1e-16_ohm_m2": 6.31, "lowest_plasma_frequency_eV": 10.8, "highest_plasma_frequency_eV": 10.84, "resistivity_times_mean_free_path_along_best_axis_1e-16_ohm_m2": 6.3, "resistivity_times_mean_free_path_along_worst_axis_1e-16_ohm_m2": 6.33}, "ground_state": {"method": "r²SCAN", "program": "dft", "energy_above_hull_meV_per_atom": 126, "magnetic_order": "none"}, "notes_on_the_results": {"notes": ["The plasma frequency is 10.80 eV in the ab plane and 10.84 along c, with a root mean square of 10.82. On their own k-mesh, these sums have 0.37 states per eV and atom at the Fermi level.", "The resistivity times λ is 6.30 × 10⁻¹⁶ Ω m² in the ab plane and 6.33 along c, with a harmonic mean of 6.31."]}, "run_times": {"this_property": ["r²SCAN single point with band energies (9 atoms, 384 k-points, bands at 69 k-points): 15 s on 4 vCPUs (AMD EPYC).", "r²SCAN single point with band energies, 14 runs (9 atoms, 384 k-points): from 7 s (bands at 161 k-points) to 28 s (bands at 1,864 k-points) on 16 vCPUs (AMD EPYC), summing to 3.5 min.", "BoltzTraP2, band interpolation and Boltzmann transport, 5 runs (9 atoms): from 17 s (9 bands, 69 irreducible k-points) to 83 s (10 bands, 2,662 irreducible k-points) on 4 vCPUs, summing to 2.9 min.", "BoltzTraP2, band interpolation and Boltzmann transport (9 atoms, 10 bands, 7,456 irreducible k-points): 3.6 min on 32 vCPUs (Intel Xeon).", "Together these used 3.1 vCPU-hours."]}}